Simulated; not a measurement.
{"molecule": "V(O)H", "what": "How hydridooxovanadium ionises, takes up an electron and breaks into ions, in the gas", "formula": "HOV", "about": "Each species is calculated as one molecule in vacuum, in its lowest form found. Molecules are chosen to fill series, and some have never been made.", "series": ["The ions of M(O)H, in the gas", "The ions of V(O)X, in the gas", "The ions of V(O)Hₙ, in the gas", "Ions by the loss of O from M(O)H, in the gas", "Ions by the loss of O from V(O)X, in the gas", "Ions by the loss of O from V(O)Hₙ, in the gas", "Ions by the loss of H from M(O)H, in the gas", "Ions by the loss of X from V(O)X, in the gas", "Ions by the loss of H from V(O)Hₙ, in the gas"], "method": {"program": "PySCF 2.15.1, with density fitting. Our own code converges most of its orbitals, by direct minimisation, moves the atoms, and does some of its sums in a faster order.", "structures": "Relaxed in ωB97X-D3(BJ) and def2-TZVP (def2-SVP on C and H past 12 atoms), with core potentials beyond Kr, and with diffuse s and p functions for an anion. Differences of its forces gave the harmonic vibrations. Hirshfeld's charges and spins rest on spherical, spin-restricted Hartree–Fock atoms in their ground configurations, with fractional fillings.", "search": "A neutral's shapes, conformers and spins were searched with the learned potential OrbMol-v2, and then with DFT. Each ion was relaxed in its likely spins, first in def2-SVP, from the neutral's structure, from forms that the potential proposed and, with up to 8 atoms, from stretched and bent ones. It's the lowest form that any start reached, even if its bonds changed. Other isomers weren't searched for, and may lie lower.", "energies": "Differences of single points on those structures, with all electrons and scalar relativity (X2C), in x2c-TZVPPall with diffuse s, p and d functions (on H, x2c-TZVPall with a diffuse s). Each electronic state is the lowest found in ωB97X-D3(BJ), and the other methods start from it. Open shells are unrestricted, and so is a singlet where that was found to lower it. The main method is ωB97M-V, whose VV10 term is added after convergence, and B2GP-PLYP is a double hybrid. Each species has the spin that is lowest in ωB97M-V, unless all three other functionals put another lower. PBE0, and r²SCAN more so, tend to spread a hole or an extra electron too widely, which makes such ions too stable. An anion counts only if it holds its electron, in ωB97M-V and at its own structure, since the energy of one that doesn't depends on the basis.", "CCSD(T)": "On BHandHLYP's determinant of the same state, in x2c-QZVPPall with diffuse s to f functions (on H, x2c-TZVPPall with diffuse s and p). The empty orbitals are cut to the natural ones with fillings over about 10⁻⁴, and MP2 adds the rest. The valence is correlated, with the outer core of groups 1 to 12 and the filled d shell of groups 13 and 14. It isn't extrapolated to a complete basis.", "shared_terms": "Every method's value includes the same spin–orbit shift, from two-component X2C with Boettger's screening, in a split-valence basis, with 30% exact and 70% non-collinear Slater exchange, whose spin part is scaled where a transition metal's spin would otherwise change. In tests that scaling itself lowered a state by up to 0.14 eV (2% of an ionisation energy), and which states had it isn't recorded. The shift can also miss much of a degenerate level's lowering, which matters most in small radicals of heavy metals. Adiabatic values and thresholds are for 0 K, with the same unscaled zero-point energies. Vertical ones have none. An affinity is positive where the anion lies below the neutral."}, "checks_against_measurements": ["On 24 measured vertical ionisation energies of transition metals' compounds (d⁰ and d¹⁰ halides and oxides, metallocenes and two carbonyls), ωB97M-V is off by a mean of 0.22 eV (2.3%), which passes the limit of 5% that was set beforehand, as do its trends. It had no case like this one, so this counts as unchecked.", "On 23 measured adiabatic ionisation energies of transition metals' compounds (small oxides, carbonyls, Cp compounds and three monofluorides), ωB97M-V is off by a mean of 0.22 eV (2.9%), which passes the limit of 5% that was set beforehand, as do its trends. It had no case like this one, so this counts as unchecked.", "On 36 measured adiabatic electron affinities of transition metals' compounds (mostly oxides and carbonyls, with only two halides), ωB97M-V is off by a mean of 0.20 eV (9.8%), which passes the limit of 12% that was set beforehand, as do its trends. It had no case like this one, so this counts as unchecked.", "On 14 measured vertical detachment energies (two thirds of them of metal halides' closed-shell anions), ωB97M-V is off by a mean of 0.13 eV (2.7%), but that is too few to judge. It gave no value for 1 more. Its mean signed error is -2.0%, and its largest is 0.22 eV. Its differences between related molecules are 17% off, and 5 of the 5 that are clearly not zero have the right sign. The other methods' mean errors are PBE0-D3(BJ) 11.1% on 14, r²SCAN-D4 15.0% on 14, B2GP-PLYP-D3(BJ) 5.4% on 14, CCSD(T) 1.2% on 14.", "On 16 measured thresholds of dissociative ionisation (of halomethanes, three hydrides and three carbonyls), ωB97M-V is off by a mean of 0.25 eV (2.1%), which passes the limit of 3% that was set beforehand, as do its trends. It had no case like this one, so this counts as unchecked.", "Vertical affinities and the other thresholds have no check of their own."], "check_of_the_search": "120 of these molecules, of up to 25 atoms, were drawn at random and calculated again from other starts, with twice the search. Of 63 main-group ones, 59 kept their ionisation energies and adiabatic affinity within 0.05 eV (about 0.5% of an ionisation energy), and in 1 a value changed by over 0.2 eV or only one search found the ion. Of 57 with a transition metal, 54 kept their ionisation energies and adiabatic affinity within 0.05 eV (about 0.5% of an ionisation energy), and in none a value changed by over 0.2 eV or only one search found the ion.", "check_in_a_second_code": "Psi4 1.11 repeated ωB97M-V's single points for 56 small molecules drawn at random, from its own first guess and with no search for the electronic state. Of 99 adiabatic ionisation energies and affinities, 88 agree within 0.02 eV (about 0.2% of an ionisation energy, or 1% of an affinity), and 9 differ by over 0.1 eV. In 8 of those Psi4's total energies are the higher, as they would be if it stopped in a higher state. The median difference is 0.3 meV. ", "doubts": ["Some of these results are doubtful; see the notes after them."], "ionisation": {"vertical_ionisation_energy": {"eV": {"ωB97M-V": 8.63, "PBE0-D3(BJ)": 8.65, "r²SCAN-D4": 8.45, "B2GP-PLYP-D3(BJ)": 8.99, "CCSD(T)": 8.39}, "agreement": "They agree on its sign, and span 0.60 eV (7% of ωB97M-V's).", "of_which_eV": {"spin–orbit": 0.0}}, "adiabatic_ionisation_energy": {"eV": {"ωB97M-V": 8.24, "PBE0-D3(BJ)": 8.26, "r²SCAN-D4": 8.09, "B2GP-PLYP-D3(BJ)": 7.91, "CCSD(T)": 8.03}, "agreement": "They agree on its sign, and span 0.35 eV (4% of ωB97M-V's).", "of_which_eV": {"zero-point": 0.05, "spin–orbit": 0.0}}, "the_ion's_relaxation_from_the_neutral's_structure_in_ωB97M-V_eV": -0.44, "the_orbital_that_is_emptied_in_ωB97M-V": {"percent_on": {"V 3d": 78, "V 4s": 12, "H 1s": 7}, "rms_radius_Å": 1.2, "without_that_electron_it_is_a": "doublet"}}, "attachment": {"vertical_electron_affinity": {"eV": {"ωB97M-V": 1.1, "PBE0-D3(BJ)": 1.22, "r²SCAN-D4": 1.24, "B2GP-PLYP-D3(BJ)": 1.05, "CCSD(T)": 1.12}, "agreement": "They agree on its sign, and span 0.19 eV (17% of ωB97M-V's).", "of_which_eV": {"spin–orbit": 0.0}}, "adiabatic_electron_affinity": {"eV": {"ωB97M-V": 1.21, "PBE0-D3(BJ)": 1.31, "r²SCAN-D4": 1.35, "B2GP-PLYP-D3(BJ)": 1.15, "CCSD(T)": 1.24}, "agreement": "They agree on its sign, and span 0.20 eV (17% of ωB97M-V's).", "of_which_eV": {"zero-point": 0.02, "spin–orbit": 0.0}}, "anion's_vertical_detachment_energy": {"eV": {"ωB97M-V": 1.3, "PBE0-D3(BJ)": 1.41, "r²SCAN-D4": 1.44, "B2GP-PLYP-D3(BJ)": 1.21, "CCSD(T)": 1.28}, "agreement": "They agree on its sign, and span 0.23 eV (18% of ωB97M-V's).", "of_which_eV": {"spin–orbit": 0.0}}, "the_ion's_relaxation_from_the_neutral's_structure_in_ωB97M-V_eV": -0.09, "the_extra_electron's_orbital_in_the_relaxed_anion_in_ωB97M-V": {"percent_on": {"V 4s": 42, "V 3d": 27, "O 2p": 7, "H 1s": 4, "beyond the free atoms' filled and partly filled shells": 19}, "rms_radius_Å": 1.9, "without_that_electron_it_is_a": "triplet"}}, "breaking": {"a_threshold_is": "The least energy that an electron has to bring, for two parts at rest in their lowest forms. An ion can appear later than that, since no barrier or rate of breaking is calculated, and attachment happens only at the molecule's resonances, which aren't calculated either. A negative threshold means that the step gives out energy. To break a bond into neutrals or an ion pair, an electron usually has to excite the molecule first, which can take several eV more than the energy given. Only the breaks that are listed were calculated, and another, such as one within a ligand or the loss of H2 or HX, may need less.", "breaks": [{"parts": [{"species": "VH", "name": "vanadium monohydride", "spins": {"VH": "quintet", "VH⁺": "quartet", "VH⁻": "quartet"}, "in_ωB97M-V_eV": {"adiabatic ionisation energy": 6.93, "adiabatic electron affinity": 0.57}}, {"species": "O", "name": "oxygen atom", "spins": {"O": "triplet", "O⁺": "quartet", "O⁻": "doublet"}, "in_ωB97M-V_eV": {"adiabatic ionisation energy": 13.79, "adiabatic electron affinity": 1.47}}], "thresholds": [{"bond dissociation energy at 0 K": "V(O)H → VH + O", "eV": {"ωB97M-V": 6.17, "PBE0-D3(BJ)": 6.06, "r²SCAN-D4": 6.46, "B2GP-PLYP-D3(BJ)": 6.54, "CCSD(T)": 6.65}, "agreement": "They agree on its sign, and span 0.59 eV (10% of ωB97M-V's).", "of_which_eV": {"zero-point": -0.09, "spin–orbit": 0.0}}, {"dissociative ionisation": "e⁻ + V(O)H → VH⁺ + O + 2 e⁻", "eV": {"ωB97M-V": 13.1, "PBE0-D3(BJ)": 13.19, "r²SCAN-D4": 13.71, "B2GP-PLYP-D3(BJ)": 13.44, "CCSD(T)": 13.61}, "agreement": "They agree on its sign, and span 0.61 eV (5% of ωB97M-V's).", "of_which_eV": {"zero-point": -0.08, "spin–orbit": 0.0}, "dissociation_energy_of_V(O)H⁺_into_these_in_ωB97M-V_eV": 4.86}, {"dissociative ionisation": "e⁻ + V(O)H → VH + O⁺ + 2 e⁻", "eV": {"ωB97M-V": 19.95, "PBE0-D3(BJ)": 19.89, "r²SCAN-D4": 20.15, "B2GP-PLYP-D3(BJ)": 20.19, "CCSD(T)": 20.16}, "agreement": "They agree on its sign, and span 0.30 eV (2% of ωB97M-V's).", "of_which_eV": {"zero-point": -0.09, "spin–orbit": 0.0}, "dissociation_energy_of_V(O)H⁺_into_these_in_ωB97M-V_eV": 11.71}, {"dissociative attachment": "e⁻ + V(O)H → VH⁻ + O", "eV": {"ωB97M-V": 5.6, "PBE0-D3(BJ)": 5.61, "r²SCAN-D4": 6.02, "B2GP-PLYP-D3(BJ)": 6.02, "CCSD(T)": 5.96}, "agreement": "They agree on its sign, and span 0.42 eV (7% of ωB97M-V's).", "of_which_eV": {"zero-point": -0.11, "spin–orbit": 0.0}, "dissociation_energy_of_V(O)H⁻_into_these_in_ωB97M-V_eV": 6.8}, {"dissociative attachment": "e⁻ + V(O)H → VH + O⁻", "eV": {"ωB97M-V": 4.7, "PBE0-D3(BJ)": 4.69, "r²SCAN-D4": 4.97, "B2GP-PLYP-D3(BJ)": 5.17, "CCSD(T)": 5.26}, "agreement": "They agree on its sign, and span 0.57 eV (12% of ωB97M-V's).", "of_which_eV": {"zero-point": -0.09, "spin–orbit": 0.0}, "dissociation_energy_of_V(O)H⁻_into_these_in_ωB97M-V_eV": 5.9}, {"ion pair": "e⁻ + V(O)H → VH⁺ + O⁻ + e⁻", "eV": {"ωB97M-V": 11.63, "PBE0-D3(BJ)": 11.82, "r²SCAN-D4": 12.22, "B2GP-PLYP-D3(BJ)": 12.06, "CCSD(T)": 12.22}, "agreement": "They agree on its sign, and span 0.59 eV (5% of ωB97M-V's).", "of_which_eV": {"zero-point": -0.08, "spin–orbit": 0.0}}]}, {"parts": [{"species": "VO", "name": "vanadium monoxide", "spins": {"VO": "quartet", "VO⁺": "triplet", "VO⁻": "triplet"}, "in_ωB97M-V_eV": {"adiabatic ionisation energy": 7.2, "adiabatic electron affinity": 1.14}}, {"species": "H", "name": "hydrogen atom", "spins": {"H": "doublet", "H⁺": "singlet", "H⁻": "singlet"}, "in_ωB97M-V_eV": {"adiabatic ionisation energy": 13.45, "adiabatic electron affinity": 0.76}}], "thresholds": [{"bond dissociation energy at 0 K": "V(O)H → VO + H", "eV": {"ωB97M-V": 2.6, "PBE0-D3(BJ)": 2.3, "r²SCAN-D4": 2.39, "B2GP-PLYP-D3(BJ)": 2.39, "CCSD(T)": 2.51}, "agreement": "They agree on its sign, and span 0.30 eV (12% of ωB97M-V's).", "of_which_eV": {"zero-point": -0.13, "spin–orbit": 0.0}}, {"dissociative ionisation": "e⁻ + V(O)H → VO⁺ + H + 2 e⁻", "eV": {"ωB97M-V": 9.8, "PBE0-D3(BJ)": 9.76, "r²SCAN-D4": 10.0, "B2GP-PLYP-D3(BJ)": 9.61, "CCSD(T)": 9.79}, "agreement": "They agree on its sign, and span 0.39 eV (4% of ωB97M-V's).", "of_which_eV": {"zero-point": -0.12, "spin–orbit": 0.0}, "dissociation_energy_of_V(O)H⁺_into_these_in_ωB97M-V_eV": 1.56}, {"dissociative ionisation": "e⁻ + V(O)H → VO + H⁺ + 2 e⁻", "eV": {"ωB97M-V": 16.05, "PBE0-D3(BJ)": 15.94, "r²SCAN-D4": 16.0, "B2GP-PLYP-D3(BJ)": 15.97, "CCSD(T)": 16.11}, "agreement": "They agree on its sign, and span 0.17 eV (1% of ωB97M-V's).", "of_which_eV": {"zero-point": -0.13, "spin–orbit": 0.0}, "dissociation_energy_of_V(O)H⁺_into_these_in_ωB97M-V_eV": 7.82}, {"dissociative attachment": "e⁻ + V(O)H → VO⁻ + H", "eV": {"ωB97M-V": 1.46, "PBE0-D3(BJ)": 1.37, "r²SCAN-D4": 1.54, "B2GP-PLYP-D3(BJ)": 1.43, "CCSD(T)": 1.31}, "agreement": "They agree on its sign, and span 0.23 eV (16% of ωB97M-V's).", "of_which_eV": {"zero-point": -0.13, "spin–orbit": 0.0}, "dissociation_energy_of_V(O)H⁻_into_these_in_ωB97M-V_eV": 2.67}, {"dissociative attachment": "e⁻ + V(O)H → VO + H⁻", "eV": {"ωB97M-V": 1.84, "PBE0-D3(BJ)": 1.72, "r²SCAN-D4": 1.72, "B2GP-PLYP-D3(BJ)": 1.88, "CCSD(T)": 1.79}, "agreement": "They agree on its sign, and span 0.16 eV (9% of ωB97M-V's).", "of_which_eV": {"zero-point": -0.13, "spin–orbit": 0.0}, "dissociation_energy_of_V(O)H⁻_into_these_in_ωB97M-V_eV": 3.05}, {"ion pair": "e⁻ + V(O)H → VO⁺ + H⁻ + e⁻", "eV": {"ωB97M-V": 9.04, "PBE0-D3(BJ)": 9.17, "r²SCAN-D4": 9.32, "B2GP-PLYP-D3(BJ)": 9.1, "CCSD(T)": 9.07}, "agreement": "They agree on its sign, and span 0.28 eV (3% of ωB97M-V's).", "of_which_eV": {"zero-point": -0.12, "spin–orbit": 0.0}}]}], "notes": ["In ωB97M-V the lowest dissociative ionisation here is e⁻ + V(O)H → VO⁺ + H + 2 e⁻, at 9.80 eV. It's the lowest in the other methods too.", "In ωB97M-V the lowest dissociative attachment here is e⁻ + V(O)H → VO⁻ + H, at 1.46 eV. It's the lowest in the other methods too."]}, "structures": [{"species": "V(O)H", "spin": "triplet", "⟨S²⟩_in_ωB97M-V": 2.03, "spins_relaxed": ["singlet", "triplet"], "electronic_energies_of_other_low_spins_over_this_one_eV": {"singlet": {"ωB97M-V": 0.4, "PBE0-D3(BJ)": 0.35, "r²SCAN-D4": 0.26, "B2GP-PLYP-D3(BJ)": 0.32, "note": "This is a mixture of spins (⟨S²⟩ is 1.00 in ωB97M-V), so the pure singlet's gap may differ much. It's probably about twice as large."}}, "starts_relaxed": {"by the learned potential": 14, "by DFT": 10}, "in_ωB97X-D3(BJ)": {"parts": [{"part": "V", "count": 1, "Hirshfeld_charge_e": 0.56, "Hirshfeld_spin": 2.14}, {"part": "O", "count": 1, "distances_Å": {"V–O": 1.565}, "Hirshfeld_charge_e": -0.38, "Hirshfeld_spin": -0.14}, {"part": "H", "count": 1, "distances_Å": {"V–H": 1.733}, "Hirshfeld_charge_e": -0.19, "Hirshfeld_spin": 0.0}], "angles_degrees": {"H–V–O": [124]}, "zero_point_energy_eV": 0.194, "harmonic_wavenumbers_cm⁻¹": "366 1115 1644", "atoms_Å": "V 0.000 0.000 0.000; O 1.458 0.565 0.059; H -1.285 0.741 -0.896"}}, {"species": "V(O)H⁺", "spin": "doublet", "⟨S²⟩_in_ωB97M-V": 0.78, "spins_relaxed": ["doublet", "quartet"], "starts_relaxed": {"by the learned potential": 24, "by DFT": 9}, "in_ωB97X-D3(BJ)": {"parts": [{"part": "V", "count": 1, "Hirshfeld_charge_e": 1.16, "Hirshfeld_spin": 1.15}, {"part": "O", "count": 1, "distances_Å": {"V–O": 1.509}, "Hirshfeld_charge_e": -0.14, "Hirshfeld_spin": -0.13}, {"part": "H", "count": 1, "distances_Å": {"V–H": 1.591}, "Hirshfeld_charge_e": -0.03, "Hirshfeld_spin": -0.02}], "angles_degrees": {"H–V–O": [100]}, "zero_point_energy_eV": 0.239, "harmonic_wavenumbers_cm⁻¹": "648 1234 1977", "atoms_Å": "V 0.000 0.000 0.000; O 1.022 1.006 -0.471; H -1.271 0.500 -0.816"}}, {"species": "V(O)H⁻", "spin": "quartet", "⟨S²⟩_in_ωB97M-V": 3.78, "spins_relaxed": ["doublet", "quartet"], "electronic_energies_of_other_low_spins_over_this_one_eV": {"doublet": {"ωB97M-V": 0.3, "PBE0-D3(BJ)": 0.37, "r²SCAN-D4": 0.37, "B2GP-PLYP-D3(BJ)": 0.3, "note": "This is a mixture of spins (⟨S²⟩ is 1.65 in ωB97M-V), so the pure doublet's gap may differ much."}}, "starts_relaxed": {"by the learned potential": 40, "by DFT": 16}, "in_ωB97X-D3(BJ)": {"parts": [{"part": "V", "count": 1, "Hirshfeld_charge_e": -0.2, "Hirshfeld_spin": 3.07}, {"part": "O", "count": 1, "distances_Å": {"V–O": 1.621}, "Hirshfeld_charge_e": -0.53, "Hirshfeld_spin": -0.1}, {"part": "H", "count": 1, "distances_Å": {"V–H": 1.81}, "Hirshfeld_charge_e": -0.27, "Hirshfeld_spin": 0.02}], "angles_degrees": {"H–V–O": [128]}, "zero_point_energy_eV": 0.17, "harmonic_wavenumbers_cm⁻¹": "398 961 1380", "atoms_Å": "V 0.000 0.000 0.000; O 1.497 0.619 0.052; H -1.426 0.633 -0.918"}}], "notes_on_the_results": {"doubts": ["ωB97M-V is 0.59 eV from CCSD(T) for e⁻ + V(O)H → VH⁺ + O⁻ + e⁻ (and over 0.35 eV for 4 more thresholds), so the main value is unsure.", "CCSD(T) is unsure, since its triples move it by 1.02 eV for e⁻ + V(O)H → VH⁺ + O + 2 e⁻ (and over 0.6 eV for 5 more thresholds).", "In the reference determinant of CCSD(T), VO⁻ is a mixture of spins (⟨S²⟩ is 2.18, against 2.00 for a pure triplet), which makes CCSD(T) and B2GP-PLYP-D3(BJ) less sure.", "In the reference determinant of B2GP-PLYP-D3(BJ), V(O)H⁺ at the neutral's structure is a mixture of spins (⟨S²⟩ is 1.24, against 0.75 for a pure doublet), which makes B2GP-PLYP-D3(BJ) less sure."]}, "run_times": ["search over shapes, conformers and spins, with the learned potential OrbMol-v2, 3 runs (2 to 3 atoms): 11 to 13 s each on 4 vCPUs (AMD EPYC).", "ωB97X-D3(BJ) relaxations of a neutral species, with its vibrations, and its single points in four functionals and with spin–orbit coupling, and its ions at that structure, its Hartree–Fock orbitals and its dipole in small fields, in PySCF, 5 runs (1 to 3 atoms): 6 to 203 s each on 4 vCPUs (AMD EPYC).", "CCSD(T) in a quadruple-zeta basis, in PySCF, 15 runs (1 to 3 atoms): 4 to 197 s each on 4 vCPUs (AMD EPYC, Intel Xeon).", "search over the ions' shapes, conformers and spins, with the learned potential OrbMol-v2 (3 atoms): 18 s on 4 vCPUs (AMD EPYC).", "ωB97X-D3(BJ) relaxations of a cation, with its vibrations, and its single points in four functionals and with spin–orbit coupling, in PySCF, 5 runs (1 to 3 atoms): 4 to 136 s each on 4 vCPUs (AMD EPYC, Intel Xeon).", "ωB97X-D3(BJ) relaxations of an anion, with its vibrations, and its single points in four functionals and with spin–orbit coupling, in PySCF, 5 runs (1 to 3 atoms): 4 to 227 s each on 4 vCPUs (AMD EPYC)."]}